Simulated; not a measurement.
{"formula": "C3H3KO3", "space_group": "P2_1/c", "property": "Bader charges", "method": {"name": "r²SCAN+rVV10, with Bader's analysis of the density", "program": "our DFT code", "known_error": "In our tests on over 100 crystals, our DFT code's and VASP's mean charges of an element differed by 0.01 e in the median, and by about 0.3 e at most, in perchlorates, where our DFT code's match a calculation with all the electrons."}, "notes": ["Sites are numbered by element in the order of the structure's list, and are given only where an element's atoms differ by 0.05 e or more.", "A Bader charge is not an oxidation state: in a salt it's usually smaller, and in an alloy it also counts how the atoms share the space.", "Our own script averages the atoms' charges, and gives any maximum of the density on a bond between two like atoms of a non-metal or metalloid to those atoms.", "The remaining notes are on the crystal's structure and ground state.", "The gap in r²SCAN+rVV10 is typically 20 to 30% too narrow, by our tests."], "structure": {"cell": {"a": 3.891, "b": 5.828, "c": 21.342, "beta": 95.84}, "sites": [["K", "4e", 0.1712, 0.1291, 0.1934], ["H", "4e", 0.2241, 0.709, 0.0012], ["H", "4e", 0.3224, 0.5789, 0.5617], ["H", "4e", 0.342, 0.2292, 0.9678], ["C", "4e", 0.3772, 0.5738, 0.093], ["C", "4e", 0.391, 0.7463, 0.5435], ["C", "4e", 0.4012, 0.114, 0.343], ["O", "4e", 0.2009, 0.0984, 0.5855], ["O", "4e", 0.3165, 0.1825, 0.8302], ["O", "4e", 0.3326, 0.5594, 0.8095]], "relaxed_in": "r²SCAN+rVV10", "starting_structure": "a measured one from the Crystallography Open Database"}, "values": {"mean_charges_e": {"K": 0.88, "H": 0.07, "C": 0.9, "O": -1.26}, "charges_of_unlike_sites_e": {"C1": 1.01, "C2": -0.07, "C3": 1.76, "O1": -1.2, "O2": -1.29, "O3": -1.29}, "mean_basin_volumes_Å3": {"K": 19.7, "H": 6.7, "C": 7.5, "O": 18.2}}, "ground_state": {"method": "r²SCAN+rVV10", "program": "our DFT code", "energy_above_hull_meV_per_atom": 174, "magnetic_order": "none"}, "notes_on_the_results": {"notes": ["The basins leave out 3% of the cell, where the density is under 0.001 electrons per bohr³.", "The remaining notes are on the crystal's structure and ground state.", "Its volume ends 6% smaller than in the measured structure from which it began. The calculation leaves out thermal and zero-point expansion."]}, "run_times": {"this_property": ["Our DFT code, r²SCAN+rVV10 single point with Bader charges (40 atoms, 80 k-points): 17 s on 16 vCPUs (AMD EPYC)."]}}